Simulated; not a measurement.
{"formula": "AgPS3", "space_group": "C2/m", "property": "core-level shift in X-ray photoemission", "of": {"line": "S 2p", "reference": "2H-TaS₂, in space group 194"}, "method": {"name": "r²SCAN without spin–orbit coupling, with a core electron taken out of one atom in a supercell of 40 atoms, and the valence electrons relaxed (ΔSCF). Our own script subtracts the reference crystal's result", "program": "VASP 6.6.1, with our DFT code and pydefect 0.10.1 for a charged supercell's images", "known_error": "In our tests on 31 lines of mostly covalent crystals with a gap and no oxygen or halogen, it missed the measured shifts by 0.3 eV on average, usually too high, and by about 0.9 in diamond, AlN and ZnS, while in ionic oxides most shifts were about 1 eV too high."}, "notes": ["The hole leaves the supercell charged. The screening part includes a correction of +0.38 eV for its periodic images, with the electrons' permittivity of 5.0 to 6.5 that our DFT code gives in r²SCAN.", "Counted from the valence band's top, as the known error's measurements of such crystals are too, a shift tells as much of that top as of the atom's charge. Counted from the Fermi level, as most spectra are, the line would lie higher by up to that top's real distance from the conduction band. The top is r²SCAN's, whose error differs between kinds of state, so a small shift between two crystals with unlike tops may be the functional's.", "The sites of S are numbered as the structure lists them, and a value without a site is the mean over its atoms.", "A positive shift is a higher binding energy than the reference's. The initial-state part is from the level's depth in the ground state, and the screening part is positive where the hole is screened less well than in the reference. Satellites, vibrations and surfaces are left out.", "The level's depth is from the crystal's own cell, and the screening part from two runs of the supercell with the same settings, with the hole and without. There the hole's atom is a species of its own, and the others may have softer PAW files.", "The reference was calculated at its measured structure.", "The remaining notes are on the crystal's structure and ground state.", "r²SCAN puts Cu's and Ag's filled d levels too high, so such a compound's gap is typically 0.6 to 1.1 eV too narrow, and can close."], "caution": "The crystal's structure or ground state is in some doubt; see the notes after the results.", "structure": {"cell": {"a": 11.604, "b": 7.022, "c": 7.064, "beta": 129.31}, "sites": [["Ag", "4g", 0, 0.23, 0], ["P", "4i", 0.1523, 0, 0.5886], ["S", "4h", 0, 0.2215, 0.5], ["S", "4i", 0.2, 0, 0.3601], ["S", "4i", 0.3227, 0, 0.9469]], "relaxed_in": "r²SCAN", "starting_structure": "a measured one from the Crystallography Open Database"}, "values": {"binding_energy_from_the_valence_band_top_eV": 161.78, "binding_energy_shift_eV": 0.97, "initial_state_part_eV": 0.27, "screening_part_eV": 0.69, "binding_energy_from_the_valence_band_top_by_site_eV": {"S1": 162.29, "S2": 161.56, "S3": 161.48}, "binding_energy_shift_by_site_eV": {"S1": 1.48, "S2": 0.75, "S3": 0.67}, "initial_state_part_by_site_eV": {"S1": 0.84, "S2": 0.03, "S3": -0.05}, "screening_part_by_site_eV": {"S1": 0.64, "S2": 0.71, "S3": 0.72}, "counted_from": "the valence band's top", "reference_counted_from": "the Fermi level"}, "ground_state": {"method": "r²SCAN", "program": "our DFT code", "energy_above_hull_meV_per_atom": 6, "magnetic_order": "none"}, "notes_on_the_results": {"notes": ["The remaining notes are on the crystal's structure and ground state.", "Its volume ends 5% larger than in the measured structure from which it began, which is beyond the usual error."]}, "run_times": {"this_property": ["Our DFT code, r²SCAN DFPT permittivity and Born charges with their ground state (10 atoms, 84 k-points, further k-points of its own for the field's response): 14 s on 16 vCPUs (AMD EPYC).", "pydefect, image-charge correction: 2 s on 4 vCPUs (Intel Xeon).", "Its runs, timed or not, include those on its reference."]}}